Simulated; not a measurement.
{"formula": "Cu14AuAs", "space_group": "Amm2", "property": "plasma frequency and Fermi velocity", "method": {"name": "r²SCAN", "program": "The DFT code and BoltzTraP2 26.3.1", "known_error": "In our tests on 28 metals, its plasma frequencies missed the measured ones by 13% in the median and were mostly too high, most of all in the magnets Fe and FeSn, at 1.7 and 2.6 times the measured."}, "notes": ["BoltzTraP2 interpolated the bands from 3168 irreducible k-points. The sums over the Fermi surface are at 300 K, without spin–orbit coupling. The plasma frequency is Drude's, unscreened. All electrons are taken to have one mean free path λ, which isn't calculated. Correlations that make electrons heavier are left out."], "structure": {"cell": {"a": 8.41, "b": 5.256, "c": 8.866}, "sites": [["Cu", "2a", 0, 0, 0], ["Cu", "2a", 0, 0, 0.5001], ["Cu", "4c", 0.24, 0, 0.1683], ["Cu", "4c", 0.2455, 0, 0.6676], ["Cu", "4d", 0, 0.2476, 0.7488], ["Cu", "4e", 0.5, 0.2466, 0.0866], ["Cu", "8f", 0.2386, 0.2482, 0.9219], ["Au", "2b", 0.5, 0, 0.3383], ["As", "2b", 0.5, 0, 0.8345]], "relaxed_in": "r²SCAN", "starting_structure": "a calculated one from the Alexandria database"}, "values": {"plasma_frequency_eV": 5.26, "rms_fermi_velocity_1e5_m_per_s": 6.48, "resistivity_times_mean_free_path_1e-16_ohm_m2": 12.3, "lowest_plasma_frequency_eV": 4.99, "highest_plasma_frequency_eV": 5.61, "resistivity_times_mean_free_path_along_best_axis_1e-16_ohm_m2": 10.8, "resistivity_times_mean_free_path_along_worst_axis_1e-16_ohm_m2": 13.2}, "ground_state": {"method": "r²SCAN", "program": "dft", "energy_above_hull_meV_per_atom": 58, "magnetic_order": "none"}, "notes_on_the_results": {"notes": ["The plasma frequency is 5.61 eV along a, 5.17 along b and 4.99 along c, with a root mean square of 5.26. On their own k-mesh, these sums have 0.31 states per eV and atom at the Fermi level.", "The resistivity times λ is 10.8 × 10⁻¹⁶ Ω m² along a, 13.1 along b and 13.2 along c, with a harmonic mean of 12.3."]}, "run_times": {"this_property": ["r²SCAN single point with band energies, 16 runs (16 atoms, 256 k-points): from 45 s (bands at 78 k-points) to 2.3 min (bands at 320 k-points) on 16 vCPUs (Intel Xeon), summing to 23 min.", "BoltzTraP2, band interpolation and Boltzmann transport, 4 runs (16 atoms, 7 bands): from 4 s (78 irreducible k-points) to 14 s (1,281 irreducible k-points) on 4 vCPUs (AMD EPYC), summing to 32 s.", "BoltzTraP2, band interpolation and Boltzmann transport (16 atoms, 7 bands, 3,168 irreducible k-points): 30 s on 32 vCPUs (AMD EPYC).", "Together these used 6.3 vCPU-hours."]}}